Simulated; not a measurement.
{"formula": "Ba4AgSb3O12", "space_group": "Im-3m", "property": "Bader charges", "method": {"name": "r²SCAN, with Bader's analysis of the density", "program": "our DFT code", "known_error": "In our tests on over 100 crystals, our DFT code's and VASP's mean charges of an element differed by 0.01 e in the median, and by about 0.3 e at most, in perchlorates, where our DFT code's match a calculation with all the electrons."}, "notes": ["Sites are numbered by element in the order of the structure's list, and are given only where an element's atoms differ by 0.05 e or more.", "A Bader charge is not an oxidation state: in a salt it's usually smaller, and in an alloy it also counts how the atoms share the space.", "Our own script averages the atoms' charges, and gives any maximum of the density on a bond between two like atoms of a non-metal or metalloid to those atoms.", "The values leave out spin–orbit coupling.", "The remaining notes are on the crystal's structure and ground state.", "r²SCAN puts Cu's and Ag's filled d levels too high, so such a compound's gap is typically 0.8 to 1.5 eV too narrow, and can close."], "values": {"mean_charges_e": {"Ag": 0.82, "Ba": 1.61, "Sb": 2.94, "O": -1.34}, "charges_of_unlike_sites_e": {"O1": -1.39, "O2": -1.29}, "mean_basin_volumes_Å3": {"Ag": 14.8, "Ba": 22.4, "Sb": 9.3, "O": 13.3}}, "structure": {"cell": {"a": 8.362}, "sites": [["Ag", "2a", 0, 0, 0], ["Ba", "8c", 0.25, 0.25, 0.25], ["Sb", "6b", 0, 0.5, 0.5], ["O", "12d", 0.25, 0, 0.5], ["O", "12e", 0.2739, 0, 0]], "relaxed_in": "r²SCAN", "starting_structure": "a calculated one from the Alexandria database"}, "ground_state": {"method": "r²SCAN", "program": "our DFT code", "energy_above_hull_meV_per_atom": 0, "magnetic_order": "none"}, "run_times": {"this_property": ["Our DFT code, r²SCAN single point with Bader charges (20 atoms, 5×5×5 k-mesh): 18 s on 4 vCPUs (AMD EPYC)."]}}